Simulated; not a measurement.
{"formula": "BaSiSe3", "space_group": "C2/m", "property": "electronic permittivity and Born charges", "method": {"name": "HSE06 perturbation theory, with the ions held, on the structure from r²SCAN+rVV10", "program": "dft", "known_error": "In our tests of HSE06 on 19 crystals without moments, the electronic permittivity was typically 2% from the measured one, and at worst 35% too low."}, "notes": ["The indices and the reflectance, at normal incidence, hold well below the gap and above the vibrations, and the polarisability is by Clausius and Mossotti's relation. A single permittivity is a mean over directions, and the single index and the reflectance follow from the mean electronic permittivity. The principal indices are listed lowest first, and the birefringence is their spread.", "Tensors have x along a and y in the plane of a and b, and a Born tensor is that of the atom at its site's listed position, with a row for each direction of the field. An element's sites are numbered in the structure's order.", "The structure's stability wasn't tested in HSE06.", "The remaining notes are on the crystal's structure and ground state.", "The gap in r²SCAN+rVV10 is typically 20 to 30% too narrow, by our tests."], "structure": {"cell": {"a": 11.265, "b": 9.423, "c": 5.338, "beta": 92.54}, "sites": [["Ba", "4i", 0.1806, 0, 0.7527], ["Si", "4g", 0, 0.336, 0], ["Se", "4i", 0.3928, 0, 0.2218], ["Se", "8j", 0.1241, 0.2076, 0.241]], "relaxed_in": "r²SCAN+rVV10", "starting_structure": "a calculated one from the Alexandria database"}, "values": {"electronic_permittivity": 5.41, "refractive_index": 2.33, "principal_refractive_indices": [2.202, 2.366, 2.402], "birefringence": 0.199, "reflectance_below_the_gap": 0.159, "electronic_polarisability_Å3_per_formula_unit": 20.1, "electronic_permittivity_tensor": [[5.43, 0, 0.31], [0, 5.77, 0], [0.31, 0, 5.02]], "born_charges_e": [{"site": "Ba", "mean": 2.91, "tensor": [[2.79, 0, 0.09], [0, 3.02, 0], [-0.03, 0, 2.91]]}, {"site": "Si", "mean": 2.4, "tensor": [[2.19, 0, 0.75], [0, 3.42, 0], [0.82, 0, 1.6]]}, {"site": "Se1", "mean": -1.4, "tensor": [[-1.3, 0, 0.46], [0, -2.02, 0], [0.28, 0, -0.88]]}, {"site": "Se2", "mean": -1.96, "tensor": [[-1.84, 0.39, -0.65], [0.46, -2.21, 0.52], [-0.54, 0.36, -1.82]]}]}, "ground_state": {"method": "r²SCAN+rVV10", "program": "dft", "energy_above_hull_meV_per_atom": 22, "magnetic_order": "none"}, "run_times": {"this_property": ["HSE06 single point (10 atoms, 16 k-points): 14 s on 16 vCPUs (AMD EPYC).", "HSE06 DFPT permittivity and Born charges with their ground state (10 atoms, 16 k-points, further k-points of its own for the field's response): 4.3 min on 16 vCPUs (AMD EPYC).", "Together these used 72 vCPU-minutes."]}}